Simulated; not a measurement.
{"formula": "EuPaP2", "space_group": "R-3m", "property": "orbital make-up of the electronic states", "method": {"name": "r²SCAN, with Löwdin's projections of the states", "program": "our DFT code", "known_error": "In our tests on 61 crystals, our DFT code and VASP agreed within 0.05 eV on a centre and 1 point on a share nine times in ten, but another choice of orbitals often changes a share by 10 to 60% of itself, and typically moves a centre by 0.1 eV, or by 0.3 for an early metal's d and 0.7 for a metal's p."}, "notes": ["Our DFT code projects the states on free atoms' orbitals, made orthogonal by Löwdin's method, and our own script averages over energy, so counts and shares are approximate.", "A shell's centre is the mean energy of the middle 80% of its filled states, over all its element's atoms, and its marks are the means around their 10% and 90% points. Its count includes its share of the bonds, so a formally empty shell has one too.", "Energies are from the Fermi level, and states are counted down to −12 eV, or −17 for Eu 5d, Pa 6d and P 3p. A shell may have gaps between its marks, so its centre is a mean and needn't be a level. Weight in a distant band can pull a mark far out, and the centre too.", "In reality the 5f states of Pa are much changed by spin–orbit coupling and by correlation, which are left out, so their figures are only a rough guide.", "Densities of states are of both spins, and are converged to about 5%, except beside narrow peaks and in dips. Those at the Fermi level are averaged over about 0.1 eV, so beside a steep edge they take in its tail.", "The rest of the states lies in shells that aren't named, such as most elements' outer s, or in no orbital, as between the atoms. Most metals' empty p shells aren't projected on, so their neighbours' counts and shares take in part of that weight.", "The d shells of Eu and Pa are wide enough to take in part of the neighbours' states, so their weight in the filled states and at the Fermi level can be too high.", "These states are calculated without spin–orbit coupling, which would split Eu 4f.", "The remaining notes are on the crystal's structure and ground state.", "Few compounds of Pa have been made, so a missing competing phase is likelier than usual.", "r²SCAN can make the volume of a compound of divalent Eu 5% too small.", "r²SCAN can choose the wrong magnetic order in a metal."], "caution": "The crystal's structure or ground state is in some doubt; see the notes after the results.", "structure": {"cell": {"a": 4.072, "c": 20.129}, "sites": [["Eu", "3a", 0, 0, 0], ["Pa", "3b", 0, 0, 0.5], ["P", "6c", 0, 0, 0.2428]], "relaxed_in": "r²SCAN", "starting_structure": "a calculated one from the Alexandria database"}, "values": {"filled_shells": {"Eu 5d": {"electrons_per_atom": 1.7, "centre_eV": null, "lower_mark_eV": null, "upper_mark_eV": -0.5}, "Eu 4f": {"electrons_per_atom": 6.8, "centre_eV": -0.39, "lower_mark_eV": -0.5, "upper_mark_eV": -0.3}, "Pa 6d": {"electrons_per_atom": 2.9, "centre_eV": null, "lower_mark_eV": null, "upper_mark_eV": -1.0}, "Pa 5f": {"electrons_per_atom": 1.5, "centre_eV": -1.58, "lower_mark_eV": -3.8, "upper_mark_eV": -0.1}, "P 3p": {"electrons_per_atom": 3.5, "centre_eV": -2.81, "lower_mark_eV": -4.1, "upper_mark_eV": -2.0}}, "states_at_the_fermi_level_per_eV_per_atom": 0.87, "mean_states_per_eV_per_atom_in_ranges_from_the_fermi_level": {"−1.5 to 0 eV": 1.33, "−0.3 to 0 eV": 1.5, "0 to 0.3 eV": 1.41, "0 to 1.5 eV": 2.17}, "shares_at_the_fermi_level_percent": {"Pa 5f": 51, "Eu 4f": 16, "Eu 5d": 14, "Pa 6d": 14, "P 3p": 3, "the rest": 2}, "states_at_the_fermi_level_per_eV_per_atom_of_its_element": {"Eu 5d": 0.49, "Eu 4f": 0.55, "Pa 6d": 0.48, "Pa 5f": 1.77, "P 3p": 0.052}}, "ground_state": {"method": "r²SCAN", "program": "our DFT code", "energy_above_hull_meV_per_atom": 6, "magnetic_order": "antiferromagnetic"}, "notes_on_the_results": {"notes": ["Part of Eu 5d lies far down, among the s bands, which pull its lower mark down to −10.0 eV, and can pull its centre too, which comes out at −3.32 eV, so neither is given as a value.", "Part of Pa 6d lies far down, among the s bands, which pull its lower mark down to −10.1 eV, and can pull its centre too, which comes out at −3.71 eV, so neither is given as a value.", "Within 1.5 eV of the Fermi level the density of states, per eV and atom and averaged over about 0.1 eV, is highest (5.70) at −0.35 eV. It stays above half of that from −0.53 to −0.23 eV. Unaveraged, it is under 0.002, as in a gap or a very light band, from about −1.68 to −1.03 eV.", "The remaining notes are on the crystal's structure and ground state.", "r²SCAN puts europium's filled 4f states too high, which often closes a gap. In that functional the crystal's electrons nearly fill whole bands, so the real one may well be a semiconductor. DFT can miss strong correlation in the 5f bands of protactinium, so the real states at the Fermi level may be quite different.", "Spin–orbit coupling takes the ground state's density of states at the Fermi level from 0.87 to 1.14 per eV per atom. So large a change may come from a sharp peak, and is then unreliable."]}, "run_times": {"this_property": ["Our DFT code, r²SCAN single point with density of states (8 atoms, 10×10×10 k-mesh, 19×19×19 k-mesh for the density of states, spin-polarised): 69 s on 16 vCPUs (Intel Xeon)."]}}